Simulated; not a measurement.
{"formula": "Ca3Ga5", "space_group": "Cmcm", "property": "optical response and colour of a metal", "method": {"name": "r²SCAN", "program": "dft", "known_error": "In our tests on 21 metals, its reflectance near 633 nm missed the measured one by 4 percentage points in the median, but by 19 to 28 in copper, TiN and AuAl₂, and in an earlier test by 38 in VN."}, "notes": ["The spectrum is that of independent particles, without local fields or spin–orbit coupling. The free electrons' damping isn't calculated, but taken as 0.1 eV. The transitions between bands are smeared by 0.1 eV, and their lifetimes, which would smooth peaks and dips, are left out.", "A reflectance is a flat surface's at normal incidence, and the colour is that of its mirror reflection in daylight. They and ε are means over polarisations. The film is free-standing and has that mean ε, and the sunlight is AM1.5G. The sphere is far smaller than the wavelength, and a value for a range is a mean over photon energy.", "The lowest plasmon is taken as the first energy at which ε₁ rises through zero with an ε₂ under 2, or under 5 if that zero is sharp. The strongest peak of energy loss can lie far higher. Over 8 eV ε₁ often grazes zero, so the plasmon can be many eV wide, and another zero could have counted. Its energy hasn't been tested against measurement."], "values": {"unscreened_plasma_energy_of_free_electrons_eV": 2.92, "least_unscreened_plasma_energy_over_polarisations_eV": 2.06, "polarisation_of_plasmon_and_onset": "along a", "lowest_plasmon_eV": 12.97, "interband_onset_eV": null, "reflectance_percent": {"450 nm": 61, "550 nm": 55, "633 nm": 56, "650 nm": 56}, "permittivity_at_633_nm": {"ε1": 3.8, "ε2": 28}, "interband_ε2": {"0.5 eV": 27, "0.75 eV": 23, "1 eV": 24, "1.25 eV": 24, "1.5 eV": 26, "2 eV": 27, "3 eV": 17, "5 eV": 5.0}, "colour_CIELAB": {"L*": 80, "a*": 3, "b*": -4, "C*": 5}, "sunlight_absorbed_by_an_opaque_piece_percent": 44, "daylight_through_a_10_nm_film_percent": 18, "width_of_hyperbolic_range_eV": 0.0, "absorption_of_a_small_sphere_in_water_um2_per_um3": {"400 to 700 nm": 11, "700 to 1350 nm": 4.3}, "mean_interband_ε2_from_800_to_2500_nm": 24}, "structure": {"cell": {"a": 4.424, "b": 10.715, "c": 14.946}, "sites": [["Ca", "4c", 0, 0.1294, 0.25], ["Ca", "8f", 0, 0.4107, 0.1094], ["Ga", "4c", 0, 0.8353, 0.25], ["Ga", "8f", 0, 0.116, 0.0335], ["Ga", "8f", 0, 0.2922, 0.5996]], "relaxed_in": "r²SCAN", "starting_structure": "a calculated one from the Materials Project"}, "ground_state": {"method": "r²SCAN", "program": "dft", "energy_above_hull_meV_per_atom": 0, "magnetic_order": "none"}, "notes_on_the_results": {"notes": ["The free electrons' plasma energy is 2.92 eV (3.9 along a, 2.1 along b and 2.5 along c). The plasmon is given for light polarised along a, where the crystal conducts best. That polarisation's ε₁ first rises through zero at 0.93 eV, but with an ε₂ of 19 that is too damped to count as a plasmon. The lowest zero that is sharp, or has little loss, is the plasmon at 12.97 eV.", "Up to 8 eV, the mean ε₂ of the transitions between bands has a local peak of 29 at 1.8 eV. For light polarised along a, the ε₂ of the transitions between bands is already over 1 at 0.3 eV, the lowest energy that is looked at, so no onset is given. A clear window, in which it stays under 1 just above the plasmon, is looked for only where the plasmon lies under 5 eV.", "At 633 nm, by axis, ε is 8.4 + 18i along a, 4.3 + 36i along b and −1.2 + 30i along c. Depending on the polarisation, it reflects 47% along a, 61% along b and 61% along c, a contrast of 14 points.", "The absorption of a small sphere of it in water has no strong, clear peak between 0.5 and 5 eV, but rises to 106 μm² per μm³ by 5 eV. The sphere's plasmon needs ε₁ near −3.5 and a small ε₂.", "From 1.93 eV to 2.67 eV, ε₁ is negative for one polarisation and positive for another, and that is the widest of several such stretches. But to count as hyperbolic it has to be larger in size than ε₂ in both, and no such range is 0.05 eV wide. Within that stretch it comes nearest at 2.56 eV, where ε is 4.3 + 25i along a, −4.7 + 27i along b and −3.8 + 22i along c."]}, "run_times": {"this_property": ["r²SCAN single point with independent-particle optics (16 atoms, 160 k-points, 130 empty bands): 78 min on 4 vCPUs (AMD EPYC)."]}}